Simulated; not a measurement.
{"film": "amorphous Ga₂O₃", "defect": "an oxygen vacancy", "method": "Plane-wave PAW DFT in VASP 6.6.1, with the potentials In_d, Ga_d_GW, Zn, O and H, at 450 eV, in a periodic amorphous cell of about 72 metal atoms, made self-consistent at the one k-point (¼, ¼, ¼). Each run begins with a rough one in PBEsol, which in a charged cell gives a BRMIX warning, as it starts from neutral atoms. Every run is a single point at a structure that r²SCAN relaxed in our DFT code, in a cell that a learned potential had quenched. A defect's structure is a minimum from a search about one site. It needn't be the lowest there, nor its charge the stable one. The cell has one defect for about 100 O, and a uniform background cancels any charge. Its O are matched to the perfect film's by the least movement, which also names any vacant site, and a distance from the defect is from the nearest of that site and its H. r²SCAN and LAK are meta-GGAs, and HSE06 is a screened hybrid. A shift is a core electron's binding energy, as XPS sees it, less its element's mean in the perfect cell. An initial-state shift has no hole, and is that of the depth of r²SCAN's 1s level, for the metals too. A shift with the hole comes from the cost in total energy of taking an electron from one atom's O 1s, In 3d, Ga 2p or Zn 2p shell and out of the cell, while the valence electrons relax, without spin, and the atoms and the other core electrons are held. That cost less the 1s level's depth is set against its mean over eight O, or two atoms of that metal, drawn at random from the perfect cell, and the difference is added to the initial-state shift. A defect's cell is aligned with the perfect one on the levels of the half of the atoms that lie furthest from the defect. The atoms described are any hydroxyl's O, the nearest metal to any H on metal and, where electrons are trapped, the nearby metal or pair of metals whose spheres gain most s electrons in r²SCAN. Beside an H, those must also match the metals that hold the electrons in our DFT code. If that leaves no O or no metal, the most changed one is added, which is that within 4 Å whose 1s level the defect moves most, up or down. In, Ga and Zn count as bonded to O within 2.65, 2.35 and 2.5 Å, and to H within 2.45, 2.2 and 2.25, and H to O within 1.3.", "film's_making": "The film is modelled by 8 cubic, periodic and stoichiometric cells of 180 atoms, with no surface and no hydrogen of their own. A learned potential cooled each from a melt, at 10 K/ps from 1,900 to 700 K, at no pressure. r²SCAN relaxed the cells to zero pressure, though a cube keeps a shear stress of about 1 GPa, and aged them: it put a vacancy (neutral, and +2) or a proton at each O, or a hydride beside each metal atom, relaxed, undid that and relaxed again, and kept any form that was over 0.04 eV lower with no O–O or metal–metal bond. A wider search can still find lower ones. A sputtered or ALD film isn't made so, and its structure may differ.", "known_errors": "An initial-state shift can have the wrong sign beside a defect: in our first 450 or so defects, r²SCAN's hole added 0.4 to 1.0 eV at a hydroxyl, and took 0.3 to 1.0 eV from a metal with trapped electrons, 0.2 ± 0.1 from a hydride's metal and 0.1 ± 0.2 from an O beside a vacancy. Beside a charged defect that was alone, with no free carriers, the shifts would be roughly 0.2 eV higher for each positive charge and lower for each negative one, which can be 100% of them, and that isn't added. The few drawn atoms leave the zero of the shifts with a hole unsure by about 0.04 eV, or 8% of a shift of 0.5 eV. In five defects' cells, a cutoff of 600 eV or four k-points moved r²SCAN's shifts by at most 0.01 eV, or 2% of their mean size. Between gases, such shifts were within about 5% of those of PySCF with all electrons, though each metal had only two or three gases. No larger cell was tried, and no second code has repeated a film.", "lab_check": "Against hydroxyls' measured O 1s shifts in eight crystalline hydroxides and oxyhydroxides, r²SCAN's were 14% (0.16 eV) off on average, mostly too small, which passes our bar of 25%. LAK's and HSE06's were 12% off. In amorphous InGaZnO₄, ZnGa₂O₄ and ZnAl₂O₄, seven separations of O 1s from a metal's line, less the same in that metal's own oxide, were 92% (0.23 eV) off in r²SCAN, which misses that bar, though the sources themselves scatter by 0.1 to 0.3 eV. The shifts of metal–metal bonds in GaSe and InSe had the right sign and were 33% too small, but are too few for a test. No shift at a vacancy or a hydride was checked.", "series": "XPS shifts: oxygen vacancies in amorphous Ga₂O₃", "cell": {"name": "cell 6, site 144, from a later search", "atoms_with_no_defect": "Ga72 O108", "side_Å": 12.91, "film's_density_g/cm³": 5.26}, "charge": "+2", "metals_about_the_vacant_site_in_the_perfect_film": "Ga3", "atoms_within_4_Å_of_the_defect_or_described_below,_by_their_numbers_in_this_cell,_xyz_in_Å": "the vacant site: 0.00 0.00 0.00; O 113: 1.59 0.94 0.40; O 85: -1.52 -0.23 -1.40; Ga 2: -2.22 0.81 -0.01; O 93: -1.16 2.21 0.57; Ga 44: 0.02 -0.41 -2.63; O 149: -2.18 0.19 1.77; Ga 8: 2.14 0.11 1.86; O 170: 1.89 0.22 -2.28; Ga 37: 2.34 1.59 -1.08; Ga 40: -0.89 1.51 2.48; O 128: 0.83 0.74 2.97; O 79: 1.74 -1.73 2.12; O 81: 0.78 -2.06 -2.40; O 105: 0.84 -3.48 0.01; Ga 47: 2.36 -2.64 0.63; Ga 24: -2.55 -1.53 -2.28; O 176: 3.38 -1.67 -0.57; Ga 3: 2.68 -1.49 -2.36; O 97: -0.20 1.02 -3.73; Ga 6: -0.13 -3.54 -1.60", "about_this_form": ["The perfect film here is a lower form of the cell, to which the search for this defect led, though the drawn atoms are the first form's."], "atoms": [{"line": "O 1s of atom 113", "is": "the most changed O within 4 Å", "neighbours_(and_how_many_O_each_metal_has)": "Ga at 1.77 Å (4 O), Ga at 1.78 Å (4 O)", "from_the_defect_Å": 1.89, "in_the_perfect_film": "Ga at 1.82 Å (4 O), Ga at 1.86 Å (4 O), Ga at 2.13 Å (5 O)", "moved_from_there_Å": 1.07, "initial-state_shift_in_r²SCAN_eV": -1.14, "of_which_the_change_from_the_perfect_film_eV": -0.73, "shift_with_the_hole_eV": {"r²SCAN": -1.15, "LAK": -1.13, "HSE06": -1.19}}, {"line": "Ga 2p of atom 44", "is": "the most changed metal within 4 Å", "neighbours": "O at 1.82, 1.83, 1.98, 2.01 and 2.22 Å; nearest metal Ga at 2.82 Å", "from_the_defect_Å": 2.66, "in_the_perfect_film": "O at 1.86, 1.87, 1.89, 1.97 and 2.04 Å; nearest metal Ga at 2.91 Å", "moved_from_there_Å": 0.85, "initial-state_shift_in_r²SCAN_eV": 0.28, "of_which_the_change_from_the_perfect_film_eV": 0.55, "shift_with_the_hole_eV": {"r²SCAN": 0.27, "LAK": 0.28, "HSE06": 0.3}}], "other_atoms_within_4_Å": {"columns": "the atom (and its neighbours), its distance from the defect in Å, its initial-state shift in r²SCAN, and the change in that from the perfect film, in eV", "rows": ["O 85 (Ga3) 2.08 0.60 0.45", "Ga 2 (4 O, was 5 O) 2.36 0.01 0.12", "O 93 (Ga3) 2.56 -0.19 0.29", "O 149 (Ga3) 2.81 -0.31 0.18", "Ga 8 (4 O) 2.84 -0.01 0.26", "O 170 (Ga3) 2.97 -0.33 0.01", "Ga 37 (4 O) 3.03 -0.27 -0.19", "Ga 40 (5 O) 3.04 0.16 0.20", "O 128 (Ga3) 3.17 -0.14 0.12", "O 79 (Ga3) 3.24 0.82 -0.04", "O 81 (Ga3) 3.26 0.08 -0.03", "O 105 (Ga3) 3.58 0.56 -0.13", "Ga 47 (4 O) 3.59 0.49 -0.06", "Ga 24 (4 O) 3.74 0.04 0.38", "O 176 (Ga3) 3.82 0.89 0.13", "Ga 3 (5 O) 3.87 0.09 -0.07", "O 97 (Ga3) 3.88 0.36 0.17", "Ga 6 (5 O, was 4 O) 3.89 0.06 -0.05"]}, "initial-state_shifts_in_r²SCAN_of_the_cell's_107_O": {"mean_change_from_the_perfect_film_of_the_11_within_4_Å_eV": 0.04, "greatest_eV": {"here": 1.34, "at_the_same_sites_in_the_perfect_film": 1.38}, "number_over_+0.8_eV": {"here": 4, "at_the_same_sites_in_the_perfect_film": 3}}, "rough_addition_to_the_shifts_beside_the_defect_if_it_were_alone,_with_no_background_or_free_carriers,_as_a_point_charge_in_the_film's_calculated_static_permittivity_eV": 0.47, "mean_seconds_for_one_hole_on_16_vCPUs,_with_the_last_two_starting_from_r²SCAN's_orbitals": {"the start in PBEsol": 211, "r²SCAN": 262, "LAK": 275, "HSE06": 2028}, "run_times": ["r²SCAN ground state, with core levels and field gradients, in VASP, 2 runs (179 to 180 atoms): 517 to 766 s each on 16 vCPUs (AMD EPYC, Intel Xeon).", "single points with a core hole in r²SCAN, then LAK, then HSE06, in VASP, 2 runs (179 atoms): 2,400 to 3,154 s each on 16 vCPUs (AMD EPYC, Intel Xeon).", "LAK ground state, with core levels and field gradients, in VASP (179 atoms): 760 s on 16 vCPUs (AMD EPYC).", "HSE06 ground state, with core levels and field gradients, in VASP (179 atoms): 4,497 s on 16 vCPUs (AMD EPYC)."]}